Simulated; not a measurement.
{"title": "A matched pair for the selective deposition of Ru: Ru(C₆H₆)(chd), with aniline as the inhibitor, on Ru(0001) and on SiO₂", "precursor": "Ru(C₆H₆)(chd) [(benzene)(1,3-cyclohexadiene)ruthenium]", "inhibitor": "aniline", "co-reactant": "H₂ [hydrogen]", "series": ["Selective deposition: each precursor, after aniline, on two surfaces. The first is bare Ru(0001), and the second is amorphous SiO₂ with 4.1 OH per nm²", "Selective deposition: Ru(C₆H₆)(chd) [(benzene)(1,3-cyclohexadiene)ruthenium], after each inhibitor, on two surfaces. The first is bare Ru(0001), and the second is amorphous SiO₂ with 4.1 OH per nm²"], "method": "Plane-wave PAW DFT, on periodic slabs. Learned potentials quenched any glass and proposed the poses and paths, and r²SCAN+rVV10 refined the lowest, so it gives the structures, bond lengths and charges. The other functionals' energies are single points on those structures, with hybrids only where the slab has a gap. A lower pose or path may exist, and only a few sorts of first reaction were searched. On a layer those were up to three sorts at what is left of the surface, and one attack on the inhibitor.", "known_errors": "Such calculations failed our test of whether they predict a measured selectivity. A kinetic rule, which we fixed beforehand, turned their energies into a call of growth on one surface, on the other, or with no selectivity. It was right for 22 of 50 published cases (44%), where always saying “no selectivity” is right for 25. Of the 25 selective cases it got 6 and had 3 backwards, and it called 9 of the other 25 selective. Where all the functionals agreed it was right for 19 of 38. On 24 further cases it got 11, as does that same guess. This tests the slabs, the energies and that rule together, and says nothing of any one energy's accuracy. The simpler comparisons of rates that are given here weren't tested themselves, and neither they nor the methods' agreement should be read as a forecast of whether or where a film grows. Each surface is one small, ideal patch, which is taken to stay as it is. A rate is that of the most reactive site that was found, however scarce, so a face with few such sites can seem as reactive as one with many. Steps, grain boundaries, dirt, later reactions, the precursor's decomposition in the gas and the growth of nuclei are left out, so a ratio of first steps' rates isn't a film's selectivity. This method's transition states missed our check against measurements: r²SCAN+rVV10 put 18 of 19, mostly of small molecules on silicon and metals, lower against the gas than experiments do, and was off by 0.38 eV on average (76% of their mean size, or 3.7 decades in a rate at 250 °C), and rev-vdW-DF2 by 0.30 eV (59%). A second check judged r²SCAN+rVV10's mean errors by pass marks that we fixed beforehand. Its measurements are mostly of small molecules, and its desorptions mostly of weakly bound ones, near 200 K. The 55 free-energy barriers to desorption from metals were 22% off, mostly too high, which passes, but is no better than guessing one value for all (rev-vdW-DF2 was 30% off, mostly too low, and misses). Without Au and Ag r²SCAN+rVV10's error is 32%, which would miss. The 31 on bare oxides and graphite were 18% off, which passes (rev-vdW-DF2 was 29% off, and misses). The 20 prefactors of desorption were 1.5 decades off, mostly too high, which only just passes, but is no better than guessing one value for all. The 16 free-energy barriers to a first reaction on metals were 26% off, mostly too low, which misses (rev-vdW-DF2 was 26% off, mostly too low, and misses). The 14 free-energy barriers to a layer's decomposition on metals were 51% off, mostly too high, which misses, and is no better than guessing one value for all (rev-vdW-DF2 was 50% off, and misses). The worst was four times too high, in a perfect layer that left its fragments no free site, and 3 more layers gave no value. The 10 chances that a precursor reacts at a collision were 4.2 decades off, too high in 8, which misses, and is no better than guessing one value for all (rev-vdW-DF2 was 4.0 decades off, too high in 8, and misses). About half of those references are our estimates from the dose that saturates a face, whereas the calculation is for its best site. The 12 chances that H₂ or CH₄ reacts at a collision with a metal were 1.6 decades off, too high in 12, which passes (rev-vdW-DF2 was 1.0 decades off, too high in 10, and passes). The 43 full layers' densities were 27% off, which misses. On metals the outcome was right for 42 of 43 molecules that react on heating, and 18 of 27 that leave whole, which misses. Another 5 of its slowest cases hadn't ended. No rate was checked for a precursor of Mo, Ru or Hf, on a native oxide, or for any precursor on a layer. The SiO₂ slab isn't in its lowest form. The values here count from the slab as it was prepared, unless they say otherwise.", "definitions": "Energies are electronic ones, in eV, with no zero-point term. A binding energy, a top and a reaction energy count from the surface and the molecule apart, and are negative where they lie lower. A reaction's top is its highest saddle, or what stands in for one, and its products may lie higher still. Its barrier is that top above the whole molecule's bound state, as it's given. No barrier was searched between that state and the gas or a path's start, so the desorption barrier is taken as the binding's size. A reaction's values are those of the site where its path was followed, and its product may lie lower at another. A table of the fastest reaction's rates takes each method's own fastest at each temperature. But on a layer each reaction's way in from the gas was followed too, and gives the top where it's the harder step. A layer's loss counts from the intact layer, with any co-reactant apart. It's that of one of the better-held molecules, so a weaker one may go sooner, and the last ones later. A method that has no value for it is given r²SCAN+rVV10's in the fates. Those and the uptakes are a freshly dosed layer's, before any co-reactant. A star marks what is bound to the surface, and ·H a molecule or ligand that has taken up a hydrogen.", "rates": {"about": "Rates are by transition-state theory, from each named method's energies on r²SCAN+rVV10's structures, with a value for each temperature. The spread is the range of the methods' logarithms. rev-vdW-DF2 and optB88-vdW are close kin, so their agreement shows little. Gases are ideal, with their translation, rigid rotation, symmetry number and spin. Calculated vibrations are r²SCAN+rVV10's harmonic ones, of the whole molecule and of the surface's light atoms that it engages. A small imaginary one counts as real, and any under 50 cm⁻¹ is raised to that. Estimated vibrations come from a rule of ours, which turns a gas's rigid motions into soft vibrations and is fitted to calculated ones, so their prefactors are only typical ones. On 919 calculated states, most of them outside that fit, it misses the free energy's thermal part by 12% on average (about 13-fold in a rate at 280 °C), and by far more with bulky ligands, so it's shifted to match a like calculated state where there is one. For a bulky precursor that is bonded or reacting on an insulator's layer, that shift instead comes from fits of ours to how tightly its structure is held, made on about 4,000 calculated states. With each face left out in turn, they miss those states' thermal part by 5% on average (about threefold in a rate at 250 °C). They're less sure in the most crowded states, and at a top that is no saddle. On a conductor's layer the same fits are used, and are less sure, since they were made on insulators. They're corrected there by half of their mean miss on the clean face, for that precursor or else for others. Every site is taken to cover 0.2 nm², to match the calculated one, to ignore its neighbours and to trap each molecule that strikes it while it's empty. Desorption follows from that by detailed balance. “At once” marks a constant over kT/h, about 10¹³ s⁻¹, where this theory fails and no spread is given. A reaction's rate is how fast an unreacted site is converted for good, if that were its only reaction. A product can fall back until its by-product leaves, or until a further step uses it up, which is assumed to take a second. Only the time that a site spends unreacted is counted, so a rate can exceed that step's. A layer's group that leaves as a molecule counts as lost only once it's in the gas. An H atom that splits off an arriving molecule on a metal is assumed not to return. The rate includes the wait for a molecule, so it can't exceed the collisions, and methods that all reach that limit may still differ on the barrier. Tunnelling, other conformers and a weakly bound molecule's free gliding are left out, so the spread isn't the whole error. These are single steps on an ideal face, and not rates of growth.", "celsius": [150, 250, 350], "pressures_Pa": {"precursor": 10, "inhibitor": 100, "co-reactant": 100}}, "surfaces": {"Ru(0001)": {"is": "bare Ru(0001)", "work_function_eV": {"r²SCAN+rVV10": 5.15}}, "SiO₂": {"is": "amorphous SiO₂ with 4.1 OH per nm²", "note": "This is one patch of 1.5 nm² of one glass, whose sites differ from each other and from other patches'. It has strained small rings, and hollows about 5 Å deep.", "slab's_band_edges_from_the_vacuum_eV": {"r²SCAN+rVV10": {"highest_filled": -8.15, "lowest_empty": -1.93}, "HSE06-D3(BJ)": {"highest_filled": -9.09, "lowest_empty": -1.75}}}}, "precursor_on_the_clean_surfaces": {"Ru(0001)": {"cell": "1.01 nm², 64 atoms before the gas, 3×3 k-points and 510 eV", "doubts": ["Some of these results are doubtful; see the notes after them."], "whole_molecule": {"held_by": "3 bonds between its Ru and the face's Ru and 8 bonds between its C and the face's Ru", "shortest_distances_Å": {"its Ru to the face's Ru": 2.24, "its C to the face's Ru": 2.18}, "its_most_stretched_bond": "Ru–C, by 113%", "bader_charge_of_the_bound_molecule_e": -0.78, "binding_energy_eV": {"r²SCAN+rVV10": -4.02, "rev-vdW-DF2": -3.43, "optB88-vdW": -3.23, "spread": "0.79 eV (20%)"}, "vibrations": "calculated", "desorption": {"log10_prefactor_per_second_at_250_C": 19.8, "log10_rate_constant_per_second": {"r²SCAN+rVV10": [-29.0, -19.7, -13.3], "rev-vdW-DF2": [-21.9, -13.9, -8.5], "optB88-vdW": [-19.6, -12.0, -6.9], "spread": [9.4, 7.7, 6.4]}}}, "fastest_reaction_by_r²SCAN+rVV10_at_250_C": {"equation": "Ru(C₆H₆)(chd) → C₁₂H₁₃Ru* + H*, by C–H scission", "doubts": ["Its top is the highest structure on the lowest way through all that DFT's search calculated, and may be no true saddle.", "Some of these results are doubtful; see the notes after them."], "sort": "scission of one of its C–H bonds", "lengths_at_its_top_Å": {"C–H, parting": 1.62}, "bader_charge_of_the_gas's_atoms_at_its_end_e": -1.18, "barrier_eV": {"r²SCAN+rVV10": 0.5, "optB88-vdW": 0.54}, "reaction_energy_eV": {"r²SCAN+rVV10": -4.11, "rev-vdW-DF2": -3.49, "optB88-vdW": -3.22, "spread": "0.89 eV (22%)"}, "vibrations": "calculated", "log10_prefactor_per_second_at_250_C": 13.5, "notes_on_the_results": {"doubts": ["An approximate top stands in for its transition state, so its rate is rough. By r²SCAN+rVV10 at 250 °C its H could return within a second, so its rate holds only if that H is carried off.", "On its path the molecule comes near its periodic image, so the values include that contact."]}}, "other_reactions": [{"equation": "Ru(C₆H₆)(chd) → Ru(chd)* + C₆H₆*", "doubts": ["Some of these results are doubtful; see the notes after them."], "r²SCAN+rVV10": {"reaction_energy_eV": -4.12}, "notes_on_the_results": {"doubts": ["At 250 °C its product mostly falls back.", "One of its bonds parts where no saddle was located, so its saddle is that of another stage.", "On its path the molecule comes near its periodic image, so the values include that contact."]}}], "notes_on_the_results": {"doubts": ["The bound molecule comes within 2.1 Å of its periodic image, so its energy includes that contact.", "The bound molecule has a bond far longer than in the gas (Ru–C, by 113%), so it's only loosely called whole. Its binding, and the barriers that count from it, are those of a molecule that has already opened or partly come apart."]}}, "SiO₂": {"cell": "1.45 nm², 101 atoms before the gas, 1×1 k-points and 540 eV", "whole_molecule": {"held_by": "no bond or hydrogen bond, going by distances", "shortest_distances_Å": {"its C to the face's H": 2.11}, "bader_charge_of_the_bound_molecule_e": 0.08, "binding_energy_eV": {"r²SCAN+rVV10": -1.08, "rev-vdW-DF2": -0.96, "optB88-vdW": -1.28, "HSE06-D3(BJ)": -1.19, "ωB97M-V": -1.16, "spread": "0.32 eV (30%)"}, "vibrations": "calculated", "desorption": {"log10_prefactor_per_second_at_250_C": 17.9, "log10_rate_constant_per_second": {"r²SCAN+rVV10": [6.6, 8.8, 10.2], "rev-vdW-DF2": [8.0, 9.9, 11.2], "optB88-vdW": [6.8, 8.6], "HSE06-D3(BJ)": [5.3, 7.7, 9.3], "ωB97M-V": [5.6, 8.0, 9.6]}}}, "fastest_reaction_by_r²SCAN+rVV10_at_250_C": {"equation": "O–H* + Ru(C₆H₆)(chd) → O–Ru(C₆H₆)(chd·H)*", "doubts": ["Its top is the highest structure on the lowest way through all that DFT's search calculated, and may be no true saddle.", "Some of these results are doubtful; see the notes after them."], "sort": "addition of the face's O–H to its chd ligand and its Ru", "lengths_at_its_top_Å": {"O–H, parting": 1.34, "H–C, forming": 1.45, "Ru–O, forming": 3.23}, "bader_charge_of_the_gas's_atoms_at_its_end_e": 0.79, "barrier_eV": {"r²SCAN+rVV10": 0.31, "rev-vdW-DF2": 0.26, "optB88-vdW": 0.26, "HSE06-D3(BJ)": 0.36, "ωB97M-V": 0.37, "spread": "0.11 eV (35%)"}, "reaction_energy_eV": {"r²SCAN+rVV10": -1.37, "rev-vdW-DF2": -1.22, "optB88-vdW": -1.64, "HSE06-D3(BJ)": -1.33, "ωB97M-V": -1.46, "spread": "0.42 eV (31%)"}, "vibrations": "calculated", "log10_prefactor_per_second_at_250_C": 12.4, "notes_on_the_results": {"doubts": ["An approximate top stands in for its transition state, so its rate is rough. By r²SCAN+rVV10 at 250 °C its product mostly falls back, so its rate rests on the assumed further step, and would be higher if that is quicker."]}}, "log10_rate_of_the_fastest_reaction_per_site_per_second": {"r²SCAN+rVV10": [0.0, -3.0, -4.9], "rev-vdW-DF2": [-1.8, -4.4, -6.1], "optB88-vdW": [2.8, -0.4, -2.7], "HSE06-D3(BJ)": [-0.6, -3.3, -5.2], "ωB97M-V": [1.1, -2.0]}, "other_reactions": [{"equation": "O–H* + Ru(C₆H₆)(chd) → O–Ru(chd)(C₆H₆·H)*", "doubts": ["Some of these results are doubtful; see the notes after them."], "r²SCAN+rVV10": {"reaction_energy_eV": -0.51}, "notes_on_the_results": {"doubts": ["At 250 °C its product mostly falls back.", "Another proposed path, which might be lower, came to nothing in DFT.", "A path with a saddle 0.33 eV lower was passed over, for its poorer product or its other stages.", "Its reaction energy is that of a lower form of the product, to which no way was calculated."]}}, {"equation": "Ru(C₆H₆)(chd) → Ru(C₆H₆)* + chd, with further changes of bonds", "doubts": ["Its rate, and any one energy for its whole equation, let the by-product leave as the product takes its settled form, which has more bonds to the face. No barrier to that was searched for, so the rate is an upper limit."], "r²SCAN+rVV10": {"reaction_energy_with_the_by_product_in_the_gas_eV": 1.05}, "notes_on_the_results": {"doubts": ["Bonds other than its own changed too, and the energies include that."]}}]}}, "inhibitor_on_the_clean_surfaces": {"Ru(0001)": {"cell": "1.01 nm², 64 atoms before the gas, 3×3 k-points and 510 eV", "whole_molecule": {"held_by": "3 bonds between its C and the face's Ru and 1 bond between its N and the face's Ru", "shortest_distances_Å": {"its C to the face's Ru": 2.15, "its N to the face's Ru": 2.21}, "its_most_stretched_bond": "C–C, by 4%", "bader_charge_of_the_bound_molecule_e": -0.29, "binding_energy_eV": {"r²SCAN+rVV10": -3.48, "rev-vdW-DF2": -3.03, "optB88-vdW": -2.75, "spread": "0.73 eV (21%)"}, "vibrations": "calculated", "desorption": {"log10_prefactor_per_second_at_250_C": 19.0, "log10_rate_constant_per_second": {"r²SCAN+rVV10": [-22.2, -14.3, -8.9], "rev-vdW-DF2": [-16.8, -10.0, -5.3], "optB88-vdW": [-13.5, -7.2, -3.0], "spread": [8.7, 7.1, 5.9]}}}, "fastest_reaction_by_r²SCAN+rVV10_at_250_C": {"equation": "aniline → NHPh* + H*, by N–H scission", "doubts": ["Some of these results are doubtful; see the notes after them."], "sort": "scission of its N–H bond", "lengths_at_its_top_Å": {"N–H, parting": 1.45}, "bader_charge_of_the_gas's_atoms_at_its_end_e": -1.01, "barrier_eV": {"r²SCAN+rVV10": 0.95, "rev-vdW-DF2": 0.91, "optB88-vdW": 0.94, "spread": "0.04 eV (4%)"}, "reaction_energy_eV": {"r²SCAN+rVV10": -3.47, "rev-vdW-DF2": -3.03, "optB88-vdW": -2.73, "spread": "0.74 eV (21%)"}, "vibrations": "calculated and estimated", "log10_prefactor_per_second_at_250_C": 13.3, "notes_on_the_results": {"doubts": ["By r²SCAN+rVV10 at 250 °C its H could return within a second, so its rate holds only if that H is carried off.", "Its reaction energy is that of a lower form of the product, to which no way was calculated."]}}, "log10_rate_of_the_fastest_reaction_per_site_per_second": {"r²SCAN+rVV10": [5.3, 5.3], "rev-vdW-DF2": [4.6, 5.3, 5.3], "optB88-vdW": [5.3, 5.3]}, "other_reactions": [{"equation": "aniline → C₆H₆N* + H*, by C–H scission", "r²SCAN+rVV10": {"reaction_energy_eV": -3.14}}]}, "SiO₂": {"cell": "1.45 nm², 101 atoms before the gas, 1×1 k-points and 540 eV", "whole_molecule": {"held_by": "1 hydrogen bond between its N and the face's H", "shortest_distances_Å": {"its N to the face's H": 1.73}, "bader_charge_of_the_bound_molecule_e": 0.11, "binding_energy_eV": {"r²SCAN+rVV10": -1.13, "rev-vdW-DF2": -1.03, "optB88-vdW": -1.3, "HSE06-D3(BJ)": -1.16, "ωB97M-V": -1.17, "spread": "0.27 eV (24%)"}, "vibrations": "calculated", "desorption": {"log10_prefactor_per_second_at_250_C": 17.4, "log10_rate_constant_per_second": {"r²SCAN+rVV10": [5.1, 7.5, 9.0], "rev-vdW-DF2": [6.3, 8.5, 9.9], "optB88-vdW": [3.1, 5.8, 7.7], "HSE06-D3(BJ)": [4.7, 7.2, 8.8], "ωB97M-V": [4.7, 7.1, 8.7], "spread": [3.2, 2.7, 2.2]}}}, "fastest_reaction_by_r²SCAN+rVV10_at_250_C": {"equation": "OH* + aniline → NHPh* + H₂O", "doubts": ["Some of these results are doubtful; see the notes after them."], "sort": "condensation of its N–H with the face's O–H group", "lengths_at_its_top_Å": {"N–H, parting": 1.34, "O–H, parting": 1.34, "Si–N, forming": 1.85, "H–O, forming": 1.18}, "barrier_eV": {"r²SCAN+rVV10": 1.66, "rev-vdW-DF2": 1.54, "optB88-vdW": 1.68, "HSE06-D3(BJ)": 1.67, "ωB97M-V": 1.8, "spread": "0.26 eV (16%)"}, "desorption_barrier_of_the_by_product_eV": {"r²SCAN+rVV10": 0.5, "rev-vdW-DF2": 0.38, "optB88-vdW": 0.46, "HSE06-D3(BJ)": 0.39, "ωB97M-V": 0.47, "spread": "0.12 eV (24%)"}, "vibrations": "calculated", "log10_prefactor_per_second_at_250_C": 11.8, "notes_on_the_results": {"doubts": ["An approximate top stands in for its transition state, so its rate is rough.", "Its top is a saddle that a separate search of ours found, and wasn't converged again here."]}}, "log10_rate_of_the_fastest_reaction_per_site_per_second": {"r²SCAN+rVV10": [-6.4, -4.9], "rev-vdW-DF2": [-5.8, -4.7, -4.0], "optB88-vdW": [-6.5, -3.6, -3.0], "HSE06-D3(BJ)": [-6.5, -4.7, -4.0], "ωB97M-V": [-8.1, -5.9, -5.0]}, "other_reactions": [{"equation": "aniline → NHPh* + H*, by N–H scission, opening one of the face's Si–O bonds", "r²SCAN+rVV10": {"reaction_energy_eV": -0.46}, "notes_on_the_results": {"doubts": ["At 250 °C its product mostly falls back."]}}]}}, "inhibitor_layers": {"Ru(0001)": {"form": "a layer of C₆H₆N from aniline, held by N–Ru and C–Ru bonds (aniline → C₆H₆N* + ½ H₂)", "molecules_in_the_cell": 3, "molecules_per_nm2": 1.9, "height_Å": 2.6, "bonds_to_the_face": {"N–Ru": {"for_each_molecule": 1.0, "mean_Å": 2.14}, "C–Ru": {"for_each_molecule": 4.7, "mean_Å": 2.28}}, "share_of_the_face_hidden_from_above": 0.74, "widest_opening_from_above_Å": 3.6, "widest_opening_with_one_missing_Å": 6.8, "energy_of_adding_the_first_eV": {"r²SCAN+rVV10": -2.85, "rev-vdW-DF2": -2.47, "optB88-vdW": -2.26, "spread": "0.59 eV (21%)"}, "loss_by_H₂": {"equation": "C₆H₆N* + H₂ → aniline + H*", "doubts": ["Some of these results are doubtful; see the notes after them."], "top_eV": {"rev-vdW-DF2": -0.07, "optB88-vdW": 0.04}, "note": "In r²SCAN+rVV10 its top is crossed far faster than this, and the rate is set by the escape of what leaves.", "reaction_energy_with_the_by_product_adsorbed_eV": {"rev-vdW-DF2": -0.86, "optB88-vdW": -0.77}, "reaction_energy_with_the_by_product_in_the_gas_eV": {"r²SCAN+rVV10": 1.84, "rev-vdW-DF2": 1.58, "optB88-vdW": 1.45, "spread": "0.39 eV (21%)"}, "vibrations": "calculated", "log10_rate_per_molecule_per_second": {"r²SCAN+rVV10": [-14.5, -9.3, -6.3], "rev-vdW-DF2": [-10.7, -6.8], "optB88-vdW": [-9.2, -5.6, -3.2]}, "notes_on_the_results": {"doubts": ["The layer is crowded, in that its weakest molecule gains 0.5 eV less than a lone one in r²SCAN+rVV10. Any one molecule's loss can relieve that, so a fast loss may only thin the layer."]}}}, "SiO₂": {"form": "a layer of C₆H₆N from aniline, held by N–Si bonds, in place of some of the face's OH (aniline + OH* → C₆H₆N* + H₂O)", "molecules_in_the_cell": 5, "molecules_per_nm2": 3.4, "height_Å": 3.9, "bonds_to_the_face": {"N–Si": {"mean_Å": 1.7}}, "hydrogen_bonds": {"the face's O–H to its N": {"for_each_molecule": 0.2, "mean_Å": 1.78}, "its N–H to the face's O": {"for_each_molecule": 0.2, "mean_Å": 2.17}}, "share_of_the_face_hidden_from_above": 0.81, "widest_opening_from_above_Å": 3.2, "widest_opening_with_one_missing_Å": 4.3, "energy_of_adding_the_first_eV": {"r²SCAN+rVV10": 0.11, "rev-vdW-DF2": 0.12, "optB88-vdW": -0.07, "HSE06-D3(BJ)": -0.05, "ωB97M-V": 0.0, "spread": "0.19 eV (173%)"}, "notes_on_the_results": {"doubts": ["By r²SCAN+rVV10 this form wouldn't be taken up in 100 s at 100 Pa and then stay for a second, between 100 and 300 °C, so the layer may not form.", "At 200 °C, with the inhibitor at 100 Pa and what it gives off at 0.1 Pa, this layer's free energy is about 0.4 eV a cell above that of a layer of 1 molecule, by r²SCAN+rVV10 and a lone molecule's thermal terms. So it would fill only with more of the inhibitor, or less of that gas."]}}}, "precursor_on_a_full_layer": {"Ru(0001)": {"cell": "1.57 nm², with 139 atoms in the slab and its layer, 2×2 k-points and a cutoff of 510 eV", "whole_molecule": {"held_by": "no bond or hydrogen bond, going by distances", "shortest_distances_Å": {"its H to the face's Ru": 2.5}, "height_of_its_Ru_above_the_undisturbed_layer's_highest_heavy_atom_Å": 2.6, "bader_charge_of_the_bound_molecule_e": -0.02, "binding_energy_eV": {"r²SCAN+rVV10": -1.07, "rev-vdW-DF2": -0.87, "optB88-vdW": -1.1, "spread": "0.23 eV (21%)"}, "vibrations": "estimated", "desorption": {"log10_prefactor_per_second_at_250_C": 17.9, "log10_rate_constant_per_second": {"r²SCAN+rVV10": [6.5, 8.7, 10.2], "rev-vdW-DF2": [8.9, 10.7, 11.8], "optB88-vdW": [6.1, 8.4, 9.9], "spread": [2.8, 2.3, 1.9]}}}, "fastest_reaction_by_r²SCAN+rVV10_at_250_C": {"equation": "Ru(C₆H₆)(chd) → C₁₂H₁₃Ru* + H*, by C–H scission", "doubts": ["Some of these results are doubtful; see the notes after them."], "sort": "scission of one of its C–H bonds", "lengths_at_its_top_Å": {"C–H, parting": 1.3}, "vibrations": "estimated", "log10_prefactor_per_second_at_250_C": 13.4, "notes_on_the_results": {"doubts": ["By r²SCAN+rVV10 at 250 °C its H could return within a second, so its rate holds only if that H is carried off.", "Its saddle wasn't followed down to the reactants and the products."]}}}, "SiO₂": "It wasn't calculated, since this layer isn't shown to stay at any of these temperatures, by any of the methods."}, "precursor_on_a_layer_with_one_molecule_missing": {"Ru(0001)": {"cell": "1.57 nm², with 126 atoms in the slab and its layer, 2×2 k-points and a cutoff of 510 eV", "not_searched": ["No further reaction was searched, since in the learned potential the precursor reacts freely with the face itself."], "whole_molecule": {"held_by": "bonding of its Ru to the face's Ru and bonding of its C to the face's Ru", "shortest_distances_Å": {"its C to the face's Ru": 2.12, "its Ru to the face's Ru": 2.26}, "height_of_its_Ru_above_the_undisturbed_layer's_highest_heavy_atom_Å": -0.3, "bader_charge_of_the_bound_molecule_e": -0.67, "binding_energy_eV": {"rev-vdW-DF2": -2.4, "optB88-vdW": -2.32}, "vibrations": "estimated", "desorption": {"log10_prefactor_per_second_at_250_C": 18.6, "log10_rate_constant_per_second": {"r²SCAN+rVV10": [-15.7, -9.1, -4.7], "rev-vdW-DF2": [-9.8, -4.3, -0.7], "optB88-vdW": [-8.8, -3.6, 0.0], "spread": [6.9, 5.5, 4.7]}}}, "fastest_reaction_by_r²SCAN+rVV10_at_250_C": {"equation": "Ru(C₆H₆)(chd) → C₁₂H₁₃Ru* + H*, by C–H scission", "doubts": ["Some of these results are doubtful; see the notes after them."], "sort": "scission of one of its C–H bonds", "lengths_at_its_top_Å": {"C–H, parting": 1.43}, "reaction_energy_eV": {"rev-vdW-DF2": -2.3, "optB88-vdW": -2.23}, "vibrations": "estimated", "log10_prefactor_per_second_at_250_C": 13.4, "notes_on_the_results": {"doubts": ["By r²SCAN+rVV10 at 250 °C its H could return within a second, so its rate holds only if that H is carried off.", "Its saddle wasn't followed down to the reactants and the products."]}}}, "SiO₂": "It wasn't calculated, since this layer isn't shown to stay at any of these temperatures, by any of the methods."}, "comparison": {"about": "These are calculated steps on ideal slabs, and no forecast of whether or where a film grows, even where the methods agree. A rule that we built on such steps called 22 of 50 published cases of selective deposition rightly (44%), where always saying “no selectivity” gets 25. What follows comes from the same states as the rates above. The precursor's uptake is how often an empty site gains it for at least a second. Where the bound molecule stays that long, every collision is assumed to count, less any that a calculated saddle before that state turns back. Otherwise it's the collisions times the chance of its likeliest reaction that leaves its central atom there. It has a range where a product can fall back or carry that atom off, or where the whole molecule, if it ignored its neighbours, would fill most sites but leaves within a second, as the further step that uses that state up takes a second or no time. Where r²SCAN+rVV10 has a by-product leave within that second, its calculated exit is the further step, and gives no range. By our own criterion the inhibitor stays where a lone molecule takes the layer's form within 100 s at 100 Pa, and then can't return to the gas within a second. A form that loses an H to a metal, or an acidic one to a bare metallic nitride's N or a metal's adsorbed O (whose hop to the metal is assumed), stays instead unless it's over 0.2 eV uphill in free energy, with that H adsorbed or gone as H₂ at 0.1 Pa, and always where we lack the H's energy. The layer is then taken to be complete, unless heat removes one of its molecules, or takes one over the top of a scission on a metal (other than a β hydrogen's), within a second, which may only thin it, and the precursor then has no rate. Nor has it where a form that wouldn't last crosses such a top, or loses one of two fragments other than H, sooner than it returns to the gas. Otherwise, where no form stays the surface is taken to be clean, though a few molecules may still break there, and where only another form does, whose layer wasn't calculated, the precursor has no rate. A layer is full by our own cut-off on what a further molecule gains, and a missing molecule's site is as it was before the inhibitor came. Further bonds, cross-links and reactions of a molecule's leftover ligands are left out, and only a few sorts of loss were searched. A form that has given off a by-product is assumed not to return, though on a hydroxylated oxide it might, by taking a neighbouring OH's proton.", "the_inhibitor's_fate": {"Ru(0001)": {"note": "These leave out its decomposition, which has no calculated rate.", "r²SCAN+rVV10": ["stays unless it decomposes", "stays unless it decomposes", "stays unless it decomposes"], "rev-vdW-DF2": ["stays unless it decomposes", "stays unless it decomposes", "stays unless it decomposes"], "optB88-vdW": ["stays unless it decomposes", "stays unless it decomposes", "stays unless it decomposes"]}, "SiO₂": {"r²SCAN+rVV10": ["reacts too slowly to stay", "reacts too slowly to stay", "reacts too slowly to stay"], "rev-vdW-DF2": ["reacts too slowly to stay", "reacts too slowly to stay", "reacts too slowly to stay"], "optB88-vdW": ["reacts too slowly to stay", "reacts too slowly to stay", "reacts too slowly to stay"], "HSE06-D3(BJ)": ["reacts too slowly to stay", "reacts too slowly to stay", "reacts too slowly to stay"], "ωB97M-V": ["reacts too slowly to stay", "reacts too slowly to stay", "reacts too slowly to stay"]}}, "log10_of_the_precursor's_uptake_on_Ru(0001)_over_that_on_SiO₂": {"without the inhibitor": {"r²SCAN+rVV10": ["0.0 to 4.2", "0.0 to 7.1", "0.1 to 9.0"], "rev-vdW-DF2": ["0.0 to 6.0", "0.0 to 8.6", "0.3 to 10.3"], "optB88-vdW": ["0.0 to 1.1", "0.0 to 4.5", "0.0 to 6.9"], "spread": [4.9, 3.4]}}, "at_250_C": {"the inhibitor": "By r²SCAN+rVV10, on Ru(0001) the inhibitor stays unless it decomposes, and on SiO₂ it reacts too slowly to stay. On Ru(0001) one more molecule would still lower the free energy, by about 0.2 eV, so a real layer may be denser, and may block better. On Ru(0001) no rate is given for the layer's loss by heat. On SiO₂ the inhibitor would react in about 10^4.9 s, so a longer dose or a slightly lower barrier would leave some of it. On SiO₂ the inhibitor's own barrier is rough, as its top is no saddle. The film's own surface is like Ru(0001), so in this model further doses of the inhibitor would fare on the film as they do there.", "without the inhibitor": "By r²SCAN+rVV10, on Ru(0001) the precursor binds by 4.0 eV and stays, and is assumed to be taken up at every collision, which is an upper limit, as any barrier on its way in is left out. On Ru(0001) its bound state already has a bond far longer than in the gas, and so is partly reacted. On SiO₂ the precursor is taken up by reacting (O–H* + Ru(C₆H₆)(chd) → O–Ru(C₆H₆)(chd·H)*), at very roughly 10^-3 s⁻¹, or at very roughly 10^4 s⁻¹ if that product, which can fall back, is used up at once. On SiO₂ the top is approximate, so the rate is rough. On SiO₂ that reaction may have an easier way than the one that is given, so the rate may be too low. Its calculated uptake is left undecided between the two by all 3 methods."}}, "run_times": {"about": "Measured hours of all the calculations that this pair draws on, most of which other records share. A card is a GPU.", "programs": ["dft", "dft", "PET-MAD-S 1.6.0", "simple-dftd3 1.7"], "r²SCAN+rVV10": {"core_hours": 1890.44, "card_hours": 0.62}, "rev-vdW-DF2": {"core_hours": 200.75}, "optB88-vdW": {"core_hours": 227.31}, "HSE06-D3(BJ)": {"core_hours": 5.13, "card_hours": 0.19}, "ωB97M-V": {"core_hours": 16.4, "card_hours": 0.38}, "searches, and other runs": {"core_hours": 582.66, "card_hours": 0.37}}}